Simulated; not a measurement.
{"formula": "SrIn(BF4)F2", "space_group": "P1", "property": "second-order optical susceptibility", "method": {"name": "r²SCAN perturbation theory to third order, for the electrons at low frequency with the ions held, on the structure from r²SCAN+rVV10", "program": "The DFT code, with our own scripts for the figures over directions", "known_error": "In our tests on 17 crystals with gaps over 1.5 eV in r²SCAN, a main entry was typically 15% from the one measured with infrared light and at worst 3 times it, in NaNO₂, and small entries were far rougher."}, "notes": ["The response has local fields but no excitons, and keeps r²SCAN's own gap, which is about 3.9 eV on its k-mesh, though a mesh can miss the band edges.", "d is half of χ⁽²⁾, in Voigt's notation with x along a and y in the plane of a and b. Symmetry, and Kleinman's at low frequency, gives the entries that aren't listed, and all change sign in the inverted crystal.", "A powder's d is Kurtz and Perry's root mean square over orientations, which ignores phase matching. The largest d is a size, without its sign.", "Miller's ratio is the powder's d over the cube of the mean linear susceptibility.", "The remaining notes are on the crystal's structure and ground state.", "The gap of a halide in r²SCAN+rVV10 is typically 25 to 35% too narrow, by our tests."], "caution": "The crystal's structure or ground state is in some doubt; see the notes after the results.", "values": {"powder_d_pm_per_V": 1.74, "largest_d_with_pump_and_harmonic_polarised_alike_pm_per_V": 3.68, "light_polarised_for_that_d": "at θ = 77° from z and φ = 152° from x", "d_pm_per_V": {"d11": 2.06, "d16": -1.61, "d33": 1.44, "d14": 0.61, "d13": 0.49, "d31": -0.42, "d32": 0.38, "d12": 0.36, "d22": -0.2, "d23": 0.07}, "refractive_indices_for_light_polarised": {"at θ = 26° from z and φ = −96° from x": 1.52, "at θ = 66° from z and φ = 59° from x": 1.534, "at θ = 80° from z and φ = 153° from x": 1.569}, "miller_ratio_pm_per_V": 0.67}, "structure": {"cell": {"a": 4.458, "b": 4.981, "c": 7.301, "alpha": 77.49, "beta": 75.35, "gamma": 77.27}, "sites": [["Sr", "1a", 0, 0, 0], ["In", "1a", 0.6088, 0.6736, 0.6306], ["B", "1a", 0.2712, 0.3758, 0.2059], ["F", "1a", 0.1149, 0.6022, 0.296], ["F", "1a", 0.2186, 0.4452, 0.0139], ["F", "1a", 0.154, 0.1328, 0.2919], ["F", "1a", 0.5691, 0.8795, 0.9138], ["F", "1a", 0.5938, 0.3318, 0.1966], ["F", "1a", 0.9627, 0.3489, 0.7319]], "relaxed_in": "r²SCAN+rVV10", "starting_structure": "a calculated one from the Alexandria database"}, "ground_state": {"method": "r²SCAN+rVV10", "program": "dft", "energy_above_hull_meV_per_atom": 127, "magnetic_order": "none"}, "notes_on_the_results": {"notes": ["The remaining notes are on the crystal's structure and ground state.", "The crystal's relaxation moved far from the starting structure."]}, "run_times": {"this_property": ["r²SCAN DFPT Raman tensors and χ⁽²⁾ with their ground state (9 atoms, 48 k-points, 120-point k-mesh for the density and further k-points of its own for the field's response): 2.9 min on 16 vCPUs (Intel Xeon)."]}}